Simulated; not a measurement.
{"step": "Ir(CH2CHCH2)(CO)3* → Ir(CH2CHCH)(CO)3* + H*", "covered_by": "NH*, 9 in the cell, or 5.6 a nm²", "face": "Ir(111)", "about": "Part of a network of reactions for the thermal atomic layer deposition of Ir on itself. The slab was cut from the crystal at rev-vdW-DF2's lattice (a = 3.859 Å), and is 11.1 Å thick, with its lowest 67% of atoms held. In rev-vdW-DF2's tests of this slab with Cl, CO and an adatom, a finer k-mesh than the energies' moved an energy of adsorption by up to 0.02 eV (1.0%), a wider cell (where the site was the same) by 0.05 eV (2.3%), and more held layers by 0.06 eV (2.9%), where the percentages are of those energies' mean size.", "method": "Plane-wave PAW DFT in our DFT code. rev-vdW-DF2 made the structures and vibrations, from starts that learned potentials proposed, and r²SCAN+rVV10, optB88-vdW and RPBE are single points on those structures. optB88-vdW is close kin to rev-vdW-DF2, so their agreement shows little. RPBE has no dispersion, so it binds large fragments too weakly, to the slab and to each other. A star marks what is adsorbed. Energies are electronic, with no zero-point energy unless they say so. PET-MAD ran with D3 dispersion. The slab is Ir150, with its lowest 100 atoms held, in a cell of 1.61 nm² by 30 Å, with a dipole correction. Its k-mesh is 2×2 shifted for structures and 3×3 shifted for energies, which are extrapolated from a Gaussian smearing of 0.2 eV. Each energy had a search for lower electronic states. rev-vdW-DF2's also tested for a magnet, and the other methods have spin only where it found one. In a bond or a structure the slab's atoms are marked (s) and the layer's (l), and z is from the slab's highest atom under the layer alone. Atoms count as bonded within 1.22 times the sum of their covalent radii plus 0.1 Å, and hollows of different stacking aren't told apart. Wavenumbers are with the slab held still, so by the reduced mass the stretch of a bond to one of its atoms is too low, by up to about half where that atom is much the lighter. The layer is held still too, so the stretch of a heavy atom's bond to one of its light atoms can be several times too low. The layer's copies are spectators, and whatever the equation names is added to them. Every structure has that same count, which stay whole on the slab but are arranged anew, and its energy is taken against the layer alone, as its own search arranged it, which needn't be the lowest way. What is added can squeeze the spectators into the rest of a small cell, which can cost more than on a wide face at this coverage. Only a metal atom that is added, bare or in a complex, may bond to spectators, and not if one of its ligands is their like. Any other bond to one counts as another species, and so as another step. Whether such a layer would form, or last at a process's temperature, isn't tested here. Each reactant and product is at its lowest found, in a cell of its own with the whole layer. But Ir(CH2CHCH2)(CO)3* was sought by landing the free molecule, so a lower form may lie behind a barrier. A path may pass through such a form, and the values still count from the given one.", "the_layer_alone_in_rev-vdW-DF2": {"copies_by_their_bonds": {"N to 3 Ir": 9}}, "search": "The learned potential PET-MAD began 18 scans and 40 guesses with the bonds half made, tried tops in 64 further arrangements of the spectators, and refined the lowest. A further search put DFT's top on the clean face among the spectators. Another search began from a low pose of Ir(CH2CHCH2)(CO)3* that DFT had relaxed, and DFT also tried pulling that apart. DFT tried only the lowest few paths, and a lower one may exist. Moves between sites, of the spectators too, are taken to be faster than the step.", "known_errors": ["Against 15 barriers of small molecules on Ru, Rh, Ir and NiAl, derived from measurements (three are those of functionals that match molecular beams, one of them RPBE), the mean absolute error was 0.41 eV (46% of the mean size) in rev-vdW-DF2, 0.50 (55%) in r²SCAN+rVV10, 0.35 (39%) in optB88-vdW and 0.16 (18%) in RPBE. On average rev-vdW-DF2 put the 7 from the gas 0.56 eV (77%) too low, the 5 splittings on the surface 0.29 eV (31%) too low and the 3 recombinations 0.28 eV (22%) too high. In rev-vdW-DF2, 29 differences between them of over 0.2 eV (0.87 on average) were 58% off, and 86% had the right sign. So rev-vdW-DF2 missed our pass mark (0.2 eV and 25%, with differences under 50% off and 85% right in sign). RPBE met it. Trends between faces are barely tested. No measured case had a halogen, a precursor or a large ligand, or was on Mo or a silicide.", "In all 26 whole reactions that were checked against tabulated enthalpies (of metal halides, carbonyls and RuO₄), all four methods put the way from the gaseous precursor to the film too far uphill, by a mean 1.6 to 1.9 eV a molecule (47% to 57% of the mean size). Their spread doesn't show this error, and how it's shared among the steps is unknown.", "That check is of clean faces. Among spectators only two values were checked, water's binding among O on Ru and CO's barrier to burning among O on Rh (with 0.44 of a layer, against the measured 0.5), and the mean absolute error was 0.18 eV (20% of the mean size) in rev-vdW-DF2, 0.33 (37%) in r²SCAN+rVV10, 0.18 (21%) in optB88-vdW and 0.27 (30%) in RPBE. These are too few for a pass.", "A lower arrangement may exist. A fragment that is no step's reactant has seldom had such a start.", "Of 161 random states and tops on covered faces, a search twice as long from another seed found one lower by over 0.1 eV for 29 (18%), by 1.12 eV at most, and only a higher one for 25. It found one for 1 of the 2 that had none.", "In 14 random cases with no spin in the narrower cells, VASP's r²SCAN+rVV10 gave the saddles' heights over their two ends within 0.008 eV of this program's on average (1.0% of their mean size), and 0.04 eV at worst."], "outcome": "The top is a saddle that was converged on DFT's forces, with a negative curvature along its mode. DFT relaxations from its two sides gave the structures before and after it. Those could stop at 0.05 eV/Å, so either may be a shelf and no true minimum.", "top_above_the_reactants_eV": {"covered": {"rev-vdW-DF2": 0.71, "r²SCAN+rVV10": 0.76, "optB88-vdW": 0.81, "RPBE": 0.98, "range": "0.27 eV, 33% of their mean size (0.10 eV without RPBE)"}, "clean": {"rev-vdW-DF2": 0.66, "r²SCAN+rVV10": 0.59, "optB88-vdW": 0.77, "RPBE": 0.83}}, "top_above_the_free_molecule_eV": {"covered": {"rev-vdW-DF2": -2.1, "r²SCAN+rVV10": -2.76, "optB88-vdW": -1.92, "RPBE": 0.52, "range": "3.28 eV, 180% of their mean size (0.84 eV without RPBE)", "signs": "differ, but only by RPBE's"}, "clean": {"rev-vdW-DF2": -3.26, "r²SCAN+rVV10": -3.98, "optB88-vdW": -3.02, "RPBE": -0.97}}, "rise_of_the_top_from_the_clean_face_eV": {"rev-vdW-DF2": 1.16, "r²SCAN+rVV10": 1.22, "optB88-vdW": 1.1, "RPBE": 1.49, "range": "0.39 eV, 31% of their mean size (0.12 eV without RPBE)", "signs": "agree"}, "entrance": "PET-MAD pressed the molecule through the layer onto the slab and lifted it off in several ways, and DFT relaxed only the highest point of the lowest one or two, with the height of its centre held and springs that keep its bonds from stretching far, which can raise it. A point whose layer then moved by over 0.8 Å is passed over, so the easiest way in may be lower. It lay 3.5 Å from the slab, and at -0.47 eV against the free molecule in rev-vdW-DF2. So no clear barrier over the gas was seen, but the potential may hide one further in.", "rates": {"about": "By transition-state theory, at kT/h over the highest in free energy of the top and the two sides, with no tunnelling, diffusion or count of equivalent paths. Where two fragments meet, a constant is per site, and is to be multiplied by both coverages. The adsorbate's atoms vibrate harmonically on a rigid slab, with imaginary modes and those under 50 cm⁻¹ raised to that, which understates the entropy of what is loosely bound. They leave out the layer's own vibrations and the entropy of its arrangements. The products apart have no energy here, so no rise to them is counted.", "°C": [200, 300, 400], "forward": {"rev-vdW-DF2_zero_point_change_to_the_top_eV": -0.17, "rev-vdW-DF2_prefactor_over_the_top_at_300_°C_per_s": "1.1e+13", "log10_rate_constant_per_s": {"rev-vdW-DF2": [7.2, 8.3, 9.0], "r²SCAN+rVV10": [6.7, 7.9, 8.7], "optB88-vdW": [6.2, 7.5, 8.4], "RPBE": [4.3, 5.9, 7.0], "range": [2.9, 2.4, 2.0], "range_without_RPBE": [1.0, 0.8, 0.6]}}, "from_the_gas": {"about": "Of an ideal gas that is trapped at every collision, and then either leaves or takes this step, on 15 sites a nm². It assumes a free way to where the path begins, which may be a ready hole in the layer, so the real chance may be orders of magnitude lower.", "collisions_per_site_and_s_at_10_Pa": [4500.0, 4100.0, 3800.0], "log10_chance_per_collision_if_the_way_in_is_free": {"rev-vdW-DF2": [0.0, 0.0, 0.0], "r²SCAN+rVV10": [0.0, 0.0, 0.0], "optB88-vdW": [0.0, 0.0, 0.0], "RPBE": [-11.6, -10.8, -10.2], "range": [11.6, 10.8, 10.2], "range_without_RPBE": [0.0, 0.0, 0.0]}}}, "in_rev-vdW-DF2": {"apart": {"Ir(CH2CHCH2)(CO)3*": "Ir to 3 Ir; C to 1 Ir (×2); C to 3 Ir"}, "along_the_path": {"before": {"eV_against_the_top_on_the_structures_mesh": -0.21, "parting_C7–H8_Å": 1.14, "bonded": "Ir to 3 Ir; C to 1 Ir (×4)"}, "top": {"eV_against_the_top_on_the_structures_mesh": 0.0, "parting_C7–H8_Å": 1.5, "bonded": "Ir to 3 Ir; C to 1 Ir (×3); C to 2 Ir; H to 1 Ir"}, "after": {"eV_against_the_top_on_the_structures_mesh": -0.35, "parting_C7–H8_Å": 2.35, "bonded": "Ir to 3 Ir; C to 1 Ir (×3); C to 2 Ir; H to 1 Ir"}}, "at_the_top": {"bonds_to_the_slab_Å": {"Ir1–Ir(s)": [2.57, 2.73, 2.79], "C5–Ir(s)": [2.19], "C7–Ir(s)": [2.11, 2.19], "H8–Ir(s)": [1.66], "C10–Ir(s)": [2.09], "C14–Ir(s)": [1.94]}, "own_bonds_Å": {"Ir1–C2": 2.19, "C2–C5": 1.53, "C5–C7": 1.5, "Ir1–C10": 2.14, "C10–O11": 1.2, "Ir1–C12": 1.87, "C12–O13": 1.16, "Ir1–C14": 2.18, "C14–O15": 1.19}, "bader_charge_e": -0.76, "bader_charges_e": {"Ir1": 0.48, "C2": -0.09, "C5": -0.08, "C7": -0.2, "C10": 0.76, "O11": -1.12, "C12": 0.91, "O13": -1.13, "C14": 0.81, "O15": -1.13}, "work_function_eV": {"the_layer_alone": 3.59, "with_it": 4.28}, "wavenumbers_cm-1": "729i 42 55 62 75 85 96 142 172 190 238 288 302 306 368 376 388 434 463 472 479 496 510 548 557 572 632 726 855 942 996 1022 1076 1104 1132 1254 1394 1683 1758 1953 1955 2889 2935 2941 3002", "to_the_nearest_spectators_Å": ["O15–H(l) 2.38", "O11–H(l) 2.57", "C7–N(l) 2.96"], "structure_Å": "Ir1 0.00 0.00 1.97; C2 0.48 -2.00 2.72; H3 1.58 -1.98 2.82; H4 0.03 -2.05 3.72; C5 0.03 -3.21 1.91; H6 -0.82 -3.73 2.39; C7 1.17 -4.11 1.55; H8 0.62 -5.50 1.59; H9 1.91 -4.36 2.33; C10 1.92 0.94 1.96; O11 2.69 1.12 2.86; C12 -0.31 0.76 3.65; O13 -0.48 1.27 4.69; C14 -2.02 -0.81 1.99; O15 -2.73 -1.07 2.91; Ir(s) -1.86 -0.80 0.05; Ir(s) 0.82 -0.81 -0.32; Ir(s) -0.57 1.57 -0.18; Ir(s) -0.57 -3.14 -0.19; Ir(s) 0.74 -5.53 -0.07; Ir(s) 2.14 -3.22 -0.10; Ir(s) 2.14 1.52 -0.03; H(l) -4.56 -2.38 2.13; H(l) 4.88 0.00 2.14; N(l) 3.59 -2.48 1.08"}}, "doubts": ["Some of these results are doubtful; see the notes after them."], "notes_on_the_results": {"doubts": ["Ir(CH2CHCH2)(CO)3* has a ligand that touches its Ir only by another atom than the usual C, which is 2.81 Å away.", "Ir(CH2CHCH2)(CO)3* is 0.13 eV higher in rev-vdW-DF2 in the lowest pose found with no bond past the usual limit.", "In rev-vdW-DF2 1 of 7 starts of Ir(CH2CHCH2)(CO)3* didn't stay as they were. The lowest of those became Ir(CH2CHCH2)(CO)2* + CO*, 0.23 eV below the given state, which may be short-lived.", "Ir(CH2CHCH2)(CO)3* on the clean face has a ligand that touches its Ir only by another atom than the usual C, which is 2.81 Å away.", "Ir(CH2CHCH2)(CO)3* on the clean face is 0.35 eV higher in rev-vdW-DF2 in the lowest pose found with no bond past the usual limit.", "In rev-vdW-DF2 2 of 6 starts of Ir(CH2CHCH2)(CO)3* on the clean face didn't stay as they were. The lowest of those became Ir(CH2CHCH2)(CO)2* + CO*, 0.31 eV below the given state, which may be short-lived.", "On PET-MAD 58 of 112 starts of Ir(CH2CHCH2)(CO)3* on the clean face broke up, so it may split as it lands. Its state is only the lowest that stayed whole."]}, "run_times": ["a search for a fragment's layers with the learned potential PET-MAD (200 atoms): 5,851 s on 16 vCPUs (AMD EPYC).", "anneals by molecular dynamics, and relaxations with a learned potential, and not DFT (168 atoms): 184 s on one shared H100.", "relaxations with a learned potential, and not DFT (168 atoms): 2 s on one shared H100.", "rev-vdW-DF2 relaxation of a slab in our DFT code, 5 runs (168 atoms): 226 to 345 s each on 16 vCPUs (AMD EPYC, Intel Xeon).", "a run of our DFT code that needed more memory, 3 runs (168 to 183 atoms): 270 to 609 s each on 16 vCPUs (AMD EPYC, Intel Xeon).", "rev-vdW-DF2 single point on a slab in our DFT code, with a search for lower electronic states, 3 runs (168 to 183 atoms): 867 to 1,170 s each on 32 vCPUs (AMD EPYC).", "a search for a fragment's poses with the learned potential PET-MAD (165 atoms): 4,742 s on 16 vCPUs (AMD EPYC).", "a search for a step's saddles with the learned potential PET-MAD, 4 runs (165 to 183 atoms): 1,597 to 4,773 s each on 16 vCPUs (AMD EPYC, Intel Xeon).", "a search for a fragment's poses among spectators with the learned potential PET-MAD (183 atoms): 1,549 s on 16 vCPUs (AMD EPYC).", "rev-vdW-DF2 search for a saddle and its ends in our DFT code, with the learned potential PET-MAD choosing the steps, 5 runs (183 atoms): 1,088 to 18,346 s each on 16 vCPUs (AMD EPYC, Intel Xeon).", "r²SCAN+rVV10 single point on a slab in our DFT code, with a search for lower electronic states, 2 runs (168 to 183 atoms): 834 to 1,209 s each on 16 vCPUs (AMD EPYC, Intel Xeon).", "optB88-vdW single point on a slab in our DFT code, with a search for lower electronic states, 2 runs (168 to 183 atoms): 304 to 328 s each on 16 vCPUs (AMD EPYC, Intel Xeon).", "RPBE single point on a slab in our DFT code, with a search for lower electronic states, 2 runs (168 to 183 atoms): 168 to 263 s each on 16 vCPUs (AMD EPYC, Intel Xeon).", "rev-vdW-DF2 single point on a slab in our DFT code, with a search for lower electronic states (168 atoms): 190 s on 16 vCPUs (Intel Xeon).", "rev-vdW-DF2 force constants of an adsorbate by finite differences in our DFT code, 3 runs (183 atoms): 2,200 to 3,419 s each on 16 vCPUs (Intel Xeon)."]}